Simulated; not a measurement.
{"formula": "TiNb6Mo5", "space_group": "Cmmm", "property": "Bader charges", "method": {"name": "r²SCAN, with Bader's analysis of the density", "program": "our DFT code", "known_error": "In our tests on over 100 crystals, our DFT code's and VASP's mean charges of an element differed by 0.01 e in the median, and by about 0.3 e at most, in perchlorates, where our DFT code's match a calculation with all the electrons."}, "notes": ["Sites are numbered by element in the order of the structure's list, and are given only where an element's atoms differ by 0.05 e or more.", "A Bader charge is not an oxidation state: in a salt it's usually smaller, and in an alloy it also counts how the atoms share the space.", "Our own script averages the atoms' charges, and gives any maximum of the density on a bond between two like atoms of a non-metal or metalloid to those atoms.", "Electrons between the atoms, as in an electride, count as an atom's unless the density has a maximum there."], "structure": {"cell": {"a": 4.558, "b": 13.661, "c": 6.467}, "sites": [["Ti", "2a", 0, 0, 0], ["Nb", "4l", 0, 0.5, 0.2548], ["Nb", "8n", 0, 0.1689, 0.2524], ["Mo", "2d", 0, 0, 0.5], ["Mo", "4i", 0, 0.3364, 0], ["Mo", "4j", 0, 0.3332, 0.5]], "relaxed_in": "r²SCAN", "starting_structure": "a calculated one from the Alexandria database"}, "values": {"mean_charges_e": {"Ti": 0.98, "Nb": 0.42, "Mo": -0.69}, "charges_of_unlike_sites_e": {"Nb1": 0.33, "Nb2": 0.46, "Mo1": -0.74, "Mo2": -0.81, "Mo3": -0.55}, "mean_basin_volumes_Å3": {"Ti": 11.3, "Nb": 15.9, "Mo": 18.9}}, "ground_state": {"method": "r²SCAN", "program": "our DFT code", "energy_above_hull_meV_per_atom": 18, "magnetic_order": "none"}, "run_times": {"this_property": ["Our DFT code, r²SCAN single point with Bader charges (12 atoms, 432 k-points): 60 s on 4 vCPUs (AMD EPYC)."]}}